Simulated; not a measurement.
{"formula": "K4CaF6", "space_group": "R-3c", "property": "relaxed structure and formation energy", "method": {"name": "r²SCAN", "program": "dft", "known_error": "On oxides and halides in our tests, it missed measured formation enthalpies by 0.07 eV per atom and volumes by 1% on average. Its competing phases and elements may have used any of our builds. Put on one zero, their energies agreed within 0.13 meV per atom in nine of ten, but about one magnetic run in fifty ended in another state."}, "notes": ["A learned potential took the relaxation's first steps, and DFT finished it. No distortion of lower symmetry was looked for, except any that an order of spins or orbitals brings, so the crystal may be unstable against one.", "The hull is built from a list of measured and predicted phases of these elements, in the same method. Most of those were relaxed by a learned potential and then loosely by DFT, which in a few left the potential's cell as it was.", "A label such as K1 counts that element's sites, in the structure's order.", "The formation energy is relative to bcc K, fcc Ca and F₂ molecules.", "Our list of phases has no other structure of this formula, so none was compared.", "The gap of a halide in r²SCAN is typically 25 to 35% too narrow, by our tests."], "values": {"formation_energy_eV_per_atom": -3.259, "energy_above_hull_meV_per_atom": 29, "cohesive_energy_eV_per_atom": 4.24, "band_gap_eV": 7.08, "gap_is_direct": true, "least_direct_gap_eV": 7.08, "density_g_per_cm3": 2.62, "volume_Å3_per_atom": 17.86, "magnetic_order": "none", "dimensions_of_bonding": 3, "is_polar": false, "nearest_neighbours_Å": {"Ca–F": 2.23, "K–F": 2.61}, "neighbours": {"K1": "6 F at 2.61 Å [distorted KF₆ trigonal prism]", "K2": "8 F at 2.70 to 3.00 Å", "Ca": "6 F at 2.23 Å [CaF₆ octahedron]", "F": "1 Ca at 2.23 Å and 5 K at 2.61 to 3.00 Å"}, "shortest_distances_of_other_pairs_Å": {"K–Ca": 3.19, "K–K": 3.71}, "lowest_mixture_of_other_formulas": [{"formula": "KF", "space_group": "Fm-3m", "share_of_atoms": 0.727, "formation_energy_eV_per_atom": -2.929, "structure_is_from": "the Materials Project"}, {"formula": "CaF2", "space_group": "Fm-3m", "share_of_atoms": 0.273, "formation_energy_eV_per_atom": -4.245, "structure_is_from": "the Materials Project"}], "energy_above_that_mixture_meV_per_atom": 29}, "structure": {"cell": {"a": 10.321, "c": 12.776}, "sites": [["K", "6a", 0, 0, 0.25], ["K", "18e", 0.3593, 0, 0.25], ["Ca", "6b", 0, 0, 0], ["F", "36f", 0.0271, 0.1871, 0.3974]], "relaxed_in": "r²SCAN", "before_relaxation": {"source": "a calculated one from the Alexandria database", "space_group": "R-3c", "cell": {"a": 10.552, "c": 12.973}, "sites": [["K", "6a", 0, 0, 0.25], ["K", "18e", 0.355, 0, 0.25], ["Ca", "6b", 0, 0, 0], ["F", "36f", 0.0285, 0.186, 0.3975]]}}, "notes_on_the_results": {"notes": ["The relaxed crystal is itself among the listed phases, one from Alexandria.", "No moments survive from a start with parallel spins.", "The band gap is direct, at Γ."]}, "run_times": {"relaxation_and_ground_state": ["The learned potential PET-MAD, first guess at the structure, which DFT may not use (22 atoms): 9 s on 4 vCPUs (Intel Xeon).", "r²SCAN single point, 2 runs (22 atoms): 13 s (108 k-points) and 19 s (32 k-points, spin-polarised) on 4 vCPUs (Intel Xeon 6975P-C).", "r²SCAN relaxation (22 atoms, 32 k-points, 5 steps): 18 s on 4 vCPUs (Intel Xeon Platinum 8124M).", "r²SCAN single point with band energies, 2 runs (22 atoms, 32 k-points): 13 s (bands at 18 k-points) and 15 s (bands at 23 k-points) on 4 vCPUs (Intel Xeon).", "Together these used 5.8 vCPU-minutes."]}}